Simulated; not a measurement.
{"formula": "Mo5Mn", "space_group": "Cmmm", "property": "magnetic ordering temperature, exchange couplings and magnons", "method": {"name": "r²SCAN linear response, with a classical Monte Carlo", "program": "The DFT code and UppASD 6.0.2"}, "notes": ["The spins are turned slightly, with all the electrons free to relax, and the energy is mapped on E = −Σ J e·e over pairs of unit vectors, so a positive J favours parallel spins.", "The Curie–Weiss temperature is much rougher than an ordering temperature, and can have the wrong sign where couplings compete.", "A coupling's neighbours are the number of such pairs that an atom of its first site has, on average.", "An element's sites are numbered as they come in the structure.", "The remaining notes are on the crystal's structure and ground state.", "r²SCAN can give a metal moments that are too large, or that the real one lacks, and can choose the wrong order."], "caution": "Some of these results are doubtful; see the notes after them.", "structure": {"cell": {"a": 4.4, "b": 13.201, "c": 3.15}, "sites": [["Mo", "2a", 0, 0, 0], ["Mo", "4i", 0, 0.3327, 0], ["Mo", "4j", 0, 0.1635, 0.5], ["Mn", "2c", 0.5, 0, 0.5]], "relaxed_in": "r²SCAN", "starting_structure": "a calculated one from the Alexandria database"}, "values": {"curie_temperature_K": 536, "mean_field_temperature_K": 621, "curie_weiss_temperature_K": 621, "model_keeps_the_order": true, "magnon_bandwidth_meV": 300, "mean_spins_with_what_they_induce_μB": {"Mn": 2.24}, "chief_couplings": [{"pair": "Mn–Mn", "distance_Å": 3.15, "neighbours": 2, "J_meV": 23.7}, {"pair": "Mn–Mn", "distance_Å": 4.4, "neighbours": 2, "J_meV": -13.5}, {"pair": "Mn–Mn", "distance_Å": 5.41, "neighbours": 4, "J_meV": 17.2}, {"pair": "Mn–Mn", "distance_Å": 7.64, "neighbours": 8, "J_meV": 4.9}, {"pair": "Mn–Mn", "distance_Å": 7.69, "neighbours": 4, "J_meV": 1.8}, {"pair": "Mn–Mn", "distance_Å": 9.34, "neighbours": 4, "J_meV": 0.5}, {"pair": "Mn–Mn", "distance_Å": 9.34, "neighbours": 4, "J_meV": -0.4}, {"pair": "Mn–Mn", "distance_Å": 9.45, "neighbours": 2, "J_meV": 1.2}]}, "ground_state": {"method": "r²SCAN", "program": "dft", "energy_above_hull_meV_per_atom": 67, "magnetic_order": "ferromagnetic"}, "notes_on_the_results": {"notes": ["In this calculation it is a metal. The moments on Mo1 (0.42 μB), Mo2 (0.31 μB) and Mo3 (0.12 μB) count as induced, and not as spins. Induced moments are by Hirshfeld's partitioning.", "All of one atom's couplings add up to: Mn +161 meV. The model fades them out between 12 and 24 Å, and each sum is of the faded ones, though the chief couplings are given whole.", "In the model this order is stable against every small turn, so no spiral, canting or other order lies lower.", "The magnons are from linear spin-wave theory without anisotropy, and the stiffness D of ħω = Dq² is 1320 meV Å², the geometric mean of three principal values that run from 1100 to 1600. That is an exchange stiffness A of 13 pJ/m. But the long waves depend too much on distant couplings for that to be given as a value. The higher magnons would be broadened by the electrons' spin flips.", "The response is on a k-mesh of 972 points, with a smearing of 0.1 eV.", "A metal's distant couplings converge slowly. In our test on 142 metals of up to 16 atoms, by the force theorem, a k-mesh 1.5 times as fine, with the couplings faded out by 36 Å, changed the mean-field temperature by a median 1%. It changed those stiffnesses and magnon speeds that we would give as values by a median 3%, and one in ten by over 14%, and it reversed the order's stability against small turns in 9 of the metals."]}, "run_times": {"this_property": ["r²SCAN single point (6 atoms, 144 k-points, spin-polarised, light settings): 11 s on 4 vCPUs (Intel Xeon).", "r²SCAN single point with exchange couplings (6 atoms, 972 k-points, spin-polarised): 8.2 min on 4 vCPUs (Intel Xeon).", "UppASD, classical Heisenberg Monte Carlo temperature scan with the model's ground state and spin waves (1 spin and 325 couplings per cell, supercells of some thousands of spins): 4.8 min on 2 vCPUs (AMD EPYC).", "Together these used 43 vCPU-minutes."]}}